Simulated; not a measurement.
{"material": "amorphous Ti₆₂Ge₂₇Zr₁₁ oxide", "nominal_atomic_percent": {"Ge": 9.0, "O": 66.67, "Ti": 20.67, "Zr": 3.67}, "how_its_cells_were_made": "The learned potential PET-MAD-S 1.6 cooled 6 melts of about 100 atoms (starting temperature 3000 to 3700 K) at 66 to 81 K/ps, with its pressure corrected to DFT's, to 45% of their starting temperature, and then to 300 K in a few ps. VASP, in r²SCAN+rVV10 without spin, then relaxed each glass's atoms and volume at 0 K. Springs kept the hot anions from pairing. So fast a quench leaves more disorder than a real glass has, and the composition may really crystallise or unmix.", "cell": "Number 2 of 6. One cell's values scatter about the glass's.", "atoms_in_the_cell": {"Ge": 9, "O": 68, "Ti": 21, "Zr": 4}, "structure": {"method": "A learned potential's quench, last relaxed in r²SCAN+rVV10 by our DFT code.", "cubic_cell_side_angstrom": 10.598, "positions_angstrom": {"Ge": [[6.6, 3.75, 0.93], [2.36, 6.4, 9.08], [1.15, 3.3, 9.0], [10.55, 7.69, 10.08], [1.39, 2.98, 1.62], [2.75, 9.54, 7.55], [9.27, 9.52, 3.75], [9.94, 1.78, 2.96], [6.89, 2.89, 3.96]], "O": [[3.62, 7.8, 5.25], [2.56, 10.06, 9.25], [7.0, 0.3, 7.36], [5.59, 5.23, 0.85], [0.44, 4.69, 2.0], [3.11, 3.44, 2.1], [2.87, 2.75, 8.75], [3.02, 0.43, 6.51], [3.97, 8.7, 2.77], [6.93, 5.15, 6.51], [9.51, 10.4, 7.63], [2.31, 4.85, 4.14], [8.59, 2.13, 8.26], [6.71, 1.85, 5.39], [5.73, 6.9, 8.46], [10.47, 9.39, 10.42], [4.52, 9.24, 7.37], [4.85, 0.78, 8.83], [7.0, 7.31, 0.61], [2.06, 10.03, 4.0], [1.91, 1.23, 1.25], [1.52, 5.13, 8.28], [0.61, 3.11, 7.32], [4.67, 2.46, 6.85], [1.52, 7.35, 3.01], [7.5, 4.53, 4.05], [0.08, 7.54, 8.36], [1.19, 6.61, 5.52], [10.11, 3.95, 9.68], [5.43, 10.01, 4.7], [9.64, 6.58, 0.46], [8.64, 2.14, 4.02], [6.06, 3.73, 8.27], [8.16, 8.37, 8.14], [4.52, 0.15, 1.12], [2.91, 7.62, 7.98], [1.86, 3.83, 0.08], [6.36, 9.49, 9.75], [7.83, 3.36, 10.32], [1.62, 7.12, 10.52], [3.43, 1.42, 3.67], [2.09, 9.46, 1.24], [3.44, 6.03, 1.65], [10.0, 0.08, 2.66], [3.79, 5.58, 9.68], [0.49, 1.55, 9.65], [3.99, 5.35, 6.65], [8.0, 4.91, 1.61], [8.47, 8.55, 2.57], [6.05, 7.59, 5.97], [8.68, 3.55, 6.37], [8.46, 10.05, 5.2], [10.48, 4.54, 5.0], [8.8, 6.85, 6.15], [8.21, 5.64, 8.67], [6.33, 7.15, 3.31], [9.96, 2.54, 1.32], [0.12, 1.05, 5.43], [9.36, 6.22, 3.54], [6.44, 2.62, 2.28], [8.43, 0.46, 10.29], [5.01, 3.08, 0.07], [4.23, 8.13, 0.09], [2.47, 2.81, 5.51], [5.12, 3.75, 4.52], [0.94, 2.41, 3.33], [10.44, 8.59, 4.68], [1.36, 9.13, 6.54]], "Ti": [[9.22, 1.99, 9.99], [5.32, 4.15, 6.41], [7.88, 3.93, 8.07], [0.53, 5.74, 3.61], [9.58, 4.74, 0.7], [1.88, 1.0, 5.09], [8.68, 5.14, 5.24], [1.27, 10.58, 10.51], [3.74, 4.5, 0.65], [4.56, 7.28, 6.91], [3.38, 3.37, 3.97], [7.76, 6.91, 2.3], [1.75, 8.17, 4.74], [5.53, 6.86, 10.35], [7.86, 10.11, 8.76], [5.2, 8.32, 4.27], [3.16, 0.04, 2.41], [4.71, 9.96, 10.12], [2.87, 7.72, 1.65], [4.59, 2.53, 8.84], [7.44, 6.8, 7.5]], "Zr": [[8.8, 1.32, 6.23], [5.24, 0.53, 6.41], [9.91, 8.61, 6.77], [1.55, 4.52, 6.21]]}}, "density": {"method": "The volume that VASP's r²SCAN+rVV10 gave after the learned potential's quench.", "known_error": "It was 4% from the measured density (root mean square) in 45 oxide glasses and dense films.", "g_per_cm3": 4.34}, "thermal_conductivity": {"method": "Calculated by the harmonic theory of Allen and Feldman, in r²SCAN+rVV10 without spin, by our plane-wave PAW DFT code. That relaxed the cell's atoms again at its volume, to 0.003 eV/Å, and found its force constants by perturbation theory, at 500 eV and Γ. They were interpolated to 4×4×4 wavevectors, with the long-ranged forces of the Born charges. A mode's diffusivity sums its couplings to the others by the heat flux, and we gave that sum's delta function a Gaussian's standard deviation of 1.2 meV, which is four spacings of the lower half of the modes. The modes have Bose–Einstein statistics, and the structure is frozen at every temperature. Anharmonicity, the long free paths of sound waves, any electrons' heat and a film's interfaces are left out.", "known_error": "It usually reads low, and it failed its check on films. For about 55 bulk oxide glasses at room temperature, it gave a median 0.8 of the measured value, and 0.65 to 1.1 for eight in ten. About a quarter of those were measured as diffusivities, which we multiplied by our own heat capacities. For 19 oxide and nitride films the median was 0.8 too, but that range was 0.5 to 1.6, and it predicted the changes between one laboratory's films no better than assuming none. In–Zn and In–Ga–Zn oxides read 0.45 to 0.75, and no oxide of Hf or Zr could be checked. Other temperatures are nearly unchecked, and the cold values can be much lower still, as Si₃N₄'s was at 100 K.", "at_300_k_w_per_m_k": 1.07, "along_x_y_and_z_at_300_k_w_per_m_k": [1.02, 1.14, 1.04], "by_temperature_w_per_m_k": {"100 K": 0.481, "150 K": 0.703, "200 K": 0.864, "250 K": 0.981, "300 K": 1.07, "400 K": 1.17, "500 K": 1.24, "600 K": 1.27}}, "dielectric_response": {"method": "Perturbation theory in r²SCAN+rVV10 by our DFT code, on a shifted 2×2×2 mesh, with the ions' part from the harmonic modes at Γ. One soft mode can dominate that part in a cell.", "known_error": "These weren't themselves checked against measurements. In 356 oxide cells both constants were a median 2% above those of a method in VASP, whose static constant erred by about 25% against measured oxides. That one was 1.6 to 1.8 times too high for five of nine films with much La or Zr, and only 0.4 to 0.6 of the four highest measured constants, those of Nb₂O₅, SrTa₂O₆, LaLuO₃ and a bismuth borate.", "electronic_dielectric_constant": 4.83, "static_dielectric_constant": 23.7, "mean_born_charges_e": {"Ge": 4.04, "O": -2.43, "Ti": 5.11, "Zr": 5.43}}, "run_times": ["r²SCAN+rVV10 relaxation, perturbation theory with a field and Allen–Feldman sums in our DFT code (102 atoms): 579 s on 16 vCPUs (AMD EPYC)."]}